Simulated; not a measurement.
{"formula": "MgHf2Zr3", "space_group": "P4/mmm", "property": "relaxed structure and formation energy", "method": {"name": "r²SCAN", "program": "dft", "known_error": "On alloys and other crystals with few anions or none in our tests, it missed measured formation enthalpies by 0.05 eV per atom and volumes by 1.5% on average. Its competing phases and elements may have used any of our builds. Put on one zero, their energies agreed within 0.13 meV per atom in nine of ten, but about one magnetic run in fifty ended in another state."}, "notes": ["A learned potential took the relaxation's first steps, and DFT finished it. No distortion of lower symmetry was looked for, except any that an order of spins or orbitals brings, so the crystal may be unstable against one.", "The values with spin–orbit coupling rest on a further run, with no atom moved. All the others leave it out.", "The hull is built from a list of measured and predicted phases of these elements, in the same method. Most of those were relaxed by a learned potential and then loosely by DFT, which in a few left the potential's cell as it was.", "In our tests the cohesive energies of 22 transition metals missed by 0.4 eV per atom on average, and a compound carries its elements' errors in proportion.", "The states at the Fermi level are averaged over about 0.1 eV.", "A label such as Zr1 counts that element's sites, in the structure's order.", "The formation energy is relative to hcp Mg, hcp Hf and ω-Zr (lower in r²SCAN than its usual form).", "Our list of phases has no other structure of this formula, so none was compared."], "structure": {"cell": {"a": 3.153, "c": 13.884}, "sites": [["Mg", "1a", 0, 0, 0], ["Hf", "2g", 0, 0, 0.3337], ["Zr", "1d", 0.5, 0.5, 0.5], ["Zr", "2h", 0.5, 0.5, 0.1761]], "relaxed_in": "r²SCAN", "before_relaxation": {"source": "a calculated one from the Alexandria database", "space_group": "P4/mmm", "cell": {"a": 3.16, "c": 13.793}, "sites": [["Mg", "1a", 0, 0, 0], ["Hf", "2g", 0, 0, 0.3345], ["Zr", "1d", 0.5, 0.5, 0.5], ["Zr", "2h", 0.5, 0.5, 0.1757]]}}, "values": {"formation_energy_eV_per_atom": 0.026, "energy_above_hull_meV_per_atom": 51, "cohesive_energy_eV_per_atom": 5.22, "band_gap_eV": 0.0, "states_at_fermi_level_per_eV_per_atom": 1.05, "unenhanced_sommerfeld_coefficient_mJ_per_K2_per_mol_of_atoms": 2.46, "density_g_per_cm3": 7.88, "volume_Å3_per_atom": 23.0, "magnetic_order": "none", "formation_energy_with_spin_orbit_eV_per_atom": 0.023, "band_gap_with_spin_orbit_eV": 0.0, "states_at_fermi_level_with_spin_orbit_per_eV_per_atom": 1.03, "dimensions_of_bonding": 3, "is_polar": false, "nearest_neighbours_Å": {"Hf–Zr": 3.12, "Mg–Mg": 3.15, "Zr–Zr": 3.15}, "neighbours": {"Mg": "4 Mg at 3.15 Å and 8 Zr at 3.31 Å [cuboctahedron]", "Hf": "8 Zr (4 at 3.12 and 4 at 3.21 Å) and 4 Hf at 3.15 Å [cuboctahedron]", "Zr1": "4 Zr at 3.15 Å and 8 Hf at 3.21 Å [cuboctahedron]", "Zr2": "4 Hf at 3.12 Å, 4 Zr at 3.15 Å and 4 Mg at 3.31 Å [cuboctahedron]"}, "lowest_mixture_of_other_formulas": [{"formula": "HfZr2", "space_group": "P6/mmm", "share_of_atoms": 0.625, "formation_energy_eV_per_atom": -0.03, "structure_is_from": "OQMD"}, {"formula": "Mg2HfZr2", "space_group": "I4/mmm", "share_of_atoms": 0.208, "formation_energy_eV_per_atom": -0.023, "structure_is_from": "Alexandria"}, {"formula": "MgHf", "space_group": "P4/nmm", "share_of_atoms": 0.167, "formation_energy_eV_per_atom": -0.007, "structure_is_from": "Alexandria"}], "energy_above_that_mixture_meV_per_atom": 51}, "notes_on_the_results": {"notes": ["No lower state came from starting with parallel or opposed spins."]}, "run_times": {"relaxation_and_ground_state": ["The learned potential PET-MAD, first guess at the structure, which DFT may not use (6 atoms): 14 s on 4 vCPUs (AMD EPYC).", "r²SCAN single point, 16 runs: from 8 s (6 atoms, 256 k-points, light settings) to 37 s (12 atoms, 128 k-points, spin-polarised, light settings) on 4 vCPUs (AMD EPYC), summing to 5.2 min.", "r²SCAN relaxation (6 atoms, 288 k-points, 6 steps): 25 s on 4 vCPUs (AMD EPYC).", "r²SCAN single point with band energies (6 atoms, 324 k-points, bands at 169 k-points): 20 s on 4 vCPUs (AMD EPYC).", "r²SCAN single point with density of states (6 atoms, 243 k-points, 1,944-point k-mesh for the density of states): 15 s on 4 vCPUs (AMD EPYC).", "r²SCAN+SOC single point with density of states (6 atoms, 243 k-points, 1,944-point k-mesh for the density of states): 23 s on 16 vCPUs (AMD EPYC).", "Together these used 32 vCPU-minutes."]}}